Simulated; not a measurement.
{"formula": "Ca2ZnGe2O7", "space_group": "P-42_1m", "property": "Seebeck coefficient against doping and temperature", "of": {"carriers": "holes"}, "method": {"name": "Boltzmann equation at a constant relaxation time, on r²SCAN's bands with spin–orbit coupling", "program": "The DFT code and BoltzTraP2 26.3.1", "known_error": "In our only tests with gaps over 1 eV in r²SCAN, on three oxides and TiCoSb, whose gaps reach 2.2 eV, it fell short of all 14 measured coefficients, typically by a third."}, "notes": ["BoltzTraP2 interpolated the bands from 68 k-points that symmetry leaves distinct, and misses further points near the edges by about 2 meV.", "Each mass is that of one parabolic band with as many holes and the same conductivity or Seebeck coefficient.", "The values without an axis are for grains of all orientations side by side.", "While one sign of carrier conducts, the coefficient depends on how the relaxation time changes with energy, and not on its length. The second set of values has scattering in proportion to the density of states, which in doped crystals missed measurements by more, nearly always falling short, and sometimes had the wrong sign.", "Doping only moves the Fermi level in the static crystal's bands, which is crude at 10²¹ per cm³. Phonon drag and polarons are left out, and whether the crystal can be so doped or so heated isn't calculated.", "The remaining notes are on the crystal's structure and ground state.", "The gap in r²SCAN is typically 20 to 30% too narrow, by our tests."], "caution": "Some of these results are doubtful; see the notes after them.", "values": {"net_doping_per_cm3": [1e+18, 1e+19, 1e+20, 1e+21], "seebeck_coefficient_microvolt_per_K": {"300 K": [735, 536, 339, 147], "600 K": [790, 592, 394, 195], "900 K": [824, 625, 427, 228]}, "seebeck_coefficient_with_scattering_by_density_of_states_microvolt_per_K": {"300 K": [678, 480, 286, 110], "600 K": [760, 562, 364, 169], "900 K": [804, 606, 408, 211]}, "seebeck_coefficient_by_axis_microvolt_per_K": {"a": {"300 K": [735, 537, 339, 148], "600 K": [791, 593, 394, 196], "900 K": [823, 624, 426, 227]}, "c": {"300 K": [734, 535, 337, 140], "600 K": [786, 587, 389, 190], "900 K": [828, 630, 431, 234]}}, "conductivity_over_relaxation_time_1e18_per_ohm_m_s": {"300 K": [0.0077, 0.077, 0.76, 6.8], "600 K": [0.0049, 0.049, 0.48, 4.3], "900 K": [0.0034, 0.034, 0.33, 3.1]}, "conductivity_over_relaxation_time_by_axis_1e18_per_ohm_m_s": {"a": {"300 K": [0.0096, 0.096, 0.95, 8.4], "600 K": [0.0061, 0.061, 0.6, 5.5], "900 K": [0.0042, 0.042, 0.42, 3.9]}, "c": {"300 K": [0.0039, 0.039, 0.39, 3.5], "600 K": [0.0024, 0.024, 0.23, 2.1], "900 K": [0.0016, 0.016, 0.16, 1.5]}}, "fermi_level_below_the_valence_band_top_eV": {"300 K": [-0.16, -0.1, -0.04, 0.03], "600 K": [-0.38, -0.26, -0.14, -0.01], "900 K": [-0.62, -0.44, -0.26, -0.08]}, "conductivity_mass_in_electron_masses": {"300 K": [3.6, 3.6, 3.7, 4.2], "600 K": [5.8, 5.8, 5.9, 6.5], "900 K": [8.4, 8.4, 8.4, 9.1]}, "seebeck_mass_in_electron_masses": {"300 K": [6.5, 6.5, 6.4, 5.9], "600 K": [5.0, 5.0, 4.9, 4.6], "900 K": [4.3, 4.3, 4.3, 4.1]}, "highest_power_factor_over_relaxation_time_1e10_W_per_m_K2_s": {"300 K": 15, "600 K": 16, "900 K": 16}, "doping_at_that_power_factor_per_cm3": {"300 K": 7e+20, "600 K": 1e+21, "900 K": 1e+21}, "seebeck_coefficient_at_that_power_factor_microvolt_per_K": {"300 K": 178, "600 K": 195, "900 K": 228}, "gap_of_these_bands_eV": 3.68}, "structure": {"cell": {"a": 7.959, "c": 5.155}, "sites": [["Ca", "4e", 0.1661, 0.6661, 0.4917], ["Zn", "2a", 0, 0, 0], ["Ge", "4e", 0.3549, 0.8549, 0.0568], ["O", "2c", 0, 0.5, 0.7985], ["O", "4e", 0.3604, 0.8604, 0.7234], ["O", "8f", 0.0864, 0.1732, 0.7747]], "relaxed_in": "r²SCAN", "starting_structure": "a measured one from the Crystallography Open Database"}, "ground_state": {"method": "r²SCAN", "program": "dft", "energy_above_hull_meV_per_atom": 29, "magnetic_order": "none"}, "notes_on_the_results": {"notes": ["The bands have a gap of 3.68 eV, against a gap of 3.69 eV without spin–orbit coupling.", "Within 0.3 eV of their top, the valence bands have maxima at Γ (one valley, shared by 2 bands), at M (one valley, 0.05 eV lower), at Z (one valley, 0.18 eV lower) and at M (one valley, 0.24 eV lower). Valleys with a barrier of under 15 meV between them count as one.", "The highest power factor is sought among the dopings of 10¹⁷ to 10²¹ per cm³ that give the coefficient the carriers' own sign, and leave the Fermi level within 0.5 eV of the gap. At 600 and 900 K it is still rising at one of those limits."]}, "run_times": {"this_property": ["r²SCAN+SOC single point with band energies, 3 runs (24 atoms, 24 k-points): from 45 s (bands at 5 k-points) to 85 s (bands at 67 k-points) on 16 vCPUs (Intel Xeon), summing to 3.3 min.", "BoltzTraP2, band interpolation and Boltzmann transport (24 atoms, 34 bands, 68 irreducible k-points): 5 s on 4 vCPUs (AMD EPYC).", "BoltzTraP2, band interpolation and search for valleys (24 atoms, 34 bands, 68 irreducible k-points): 2 s on 4 vCPUs (AMD EPYC).", "Together these used 53 vCPU-minutes."]}}